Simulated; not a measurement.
{"formula": "LaMgGa6", "space_group": "Pmm2", "property": "orbital make-up of the electronic states", "method": {"name": "r²SCAN, with Löwdin's projections of the states", "program": "our DFT code", "known_error": "In our tests on 61 crystals, our DFT code and VASP agreed within 0.05 eV on a centre and 1 point on a share nine times in ten, but another choice of orbitals often changes a share by 10 to 60% of itself, and typically moves a centre by 0.1 eV, or by 0.3 for an early metal's d and 0.7 for a metal's p."}, "notes": ["Our DFT code projects the states on free atoms' orbitals, made orthogonal by Löwdin's method, and our own script averages over energy, so counts and shares are approximate.", "A shell's centre is the mean energy of the middle 80% of its filled states, over all its element's atoms, and its marks are the means around their 10% and 90% points. Its count includes its share of the bonds, so a formally empty shell has one too.", "Energies are from the Fermi level, and states are counted down to −12 eV, or −17 for La 5d, Ga 4s and Ga 4p. A shell may have gaps between its marks, so its centre is a mean and needn't be a level. Weight in a distant band can pull a mark far out, and the centre too.", "Densities of states are of both spins, and are converged to about 5%, except beside narrow peaks and in dips. Those at the Fermi level are averaged over about 0.1 eV, so beside a steep edge they take in its tail.", "The rest of the states lies in shells that aren't named, such as most elements' outer s, or in no orbital, as between the atoms. Most metals' empty p shells aren't projected on, so their neighbours' counts and shares take in part of that weight.", "The d shell of La is wide enough to take in part of the neighbours' states, so its weight in the filled states and at the Fermi level can be too high.", "The f shell of La is empty in the free atom, so its count is mixed in from other states, and its weight in the filled states and at the Fermi level depends much on the projection."], "values": {"filled_shells": {"La 5d": {"electrons_per_atom": 2.3, "centre_eV": -2.49, "lower_mark_eV": -6.9, "upper_mark_eV": -0.4}, "La 4f": {"electrons_per_atom": 0.2, "centre_eV": -1.33, "lower_mark_eV": -4.4, "upper_mark_eV": -0.2}, "Ga 4s": {"electrons_per_atom": 1.2, "centre_eV": -5.83, "lower_mark_eV": -9.8, "upper_mark_eV": -1.5}, "Ga 4p": {"electrons_per_atom": 2.0, "centre_eV": -3.56, "lower_mark_eV": -8.4, "upper_mark_eV": -0.6}}, "states_at_the_fermi_level_per_eV_per_atom": 0.38, "mean_states_per_eV_per_atom_in_ranges_from_the_fermi_level": {"−1.5 to 0 eV": 0.4, "−0.3 to 0 eV": 0.39, "0 to 0.3 eV": 0.36, "0 to 1.5 eV": 0.45}, "shares_at_the_fermi_level_percent": {"Ga 4p": 57, "La 5d": 18, "Ga 4s": 15, "La 4f": 4, "the rest": 6}, "states_at_the_fermi_level_per_eV_per_atom_of_its_element": {"La 5d": 0.54, "La 4f": 0.13, "Ga 4s": 0.078, "Ga 4p": 0.29}}, "structure": {"cell": {"a": 4.512, "b": 6.545, "c": 5.421}, "sites": [["La", "1a", 0, 0, 0], ["Mg", "1d", 0.5, 0.5, 0.2724], ["Ga", "1b", 0, 0.5, 0.9497], ["Ga", "1c", 0.5, 0, 0.4433], ["Ga", "2g", 0, 0.2816, 0.4848], ["Ga", "2h", 0.5, 0.2979, 0.7871]], "relaxed_in": "r²SCAN", "starting_structure": "a calculated one from the Alexandria database"}, "ground_state": {"method": "r²SCAN", "program": "our DFT code", "energy_above_hull_meV_per_atom": 132, "magnetic_order": "none"}, "notes_on_the_results": {"notes": ["Within 1.5 eV of the Fermi level the density of states, per eV and atom and averaged over about 0.1 eV, is highest (0.63) at the upper end of that range. Within 1.5 eV of the Fermi level it is lowest (0.33) at −1.25 eV."]}, "run_times": {"this_property": ["Our DFT code, r²SCAN single point with density of states (8 atoms, 336 k-points, 1,800-point k-mesh for the density of states): 77 s on 16 vCPUs (Intel Xeon)."]}}